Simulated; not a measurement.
{"series": "Responses to fields and strains: ZrO2 with 2 Si on cation sites, in a cell of 32 formula units, stress-free", "what_changes": "the dopants' arrangement", "about": "These values are gathered from the members' own records, and the series may have further members that aren't given here. A pair of members is compared in the methods that have both. The methods disagree on it if two put it in opposite orders, each by more than any stated margin, and it's otherwise too close to tell if one is within that margin. Signs are counted likewise. A percentage is null where the mean size is within the margin. Agreement between methods doesn't show that they're right.", "quantities": [{"quantity": "the polar phase's mean static permittivity", "methods_and_checks": ["DFT, for one domain at 0 K, from structures that the learned potential PET-MAD proposed. Each functional has its own relaxations. Against measurements, the static permittivity of stress-free cells in r²SCAN+rVV10 had errors of −31 to +145% (8 values) in HfO2 and its alloys and −11 to +27% (6 values) in ZrO2 and its alloys."], "members": [{"member": "in quasi-random arrangement 1", "note": "In r²SCAN and HSE06 the polar cell lies 26 to 27% of the way from the pure phase to the tetragonal phase, so its piezoelectric constants can be far from an undistorted one's.", "r²SCAN+rVV10": 26.8, "r²SCAN": 27.8, "PBEsol": 27.9, "LDA": 26.4, "HSE06": 26.8}, {"member": "in quasi-random arrangement 2", "r²SCAN+rVV10": 26.3, "r²SCAN": 27.1, "PBEsol": 27.7, "LDA": 26.1, "HSE06": 26.1}, {"member": "in quasi-random arrangement 3", "r²SCAN+rVV10": 25.2, "r²SCAN": 27.0, "PBEsol": 26.4, "LDA": 24.6, "HSE06": 25.4}, {"member": "filling adjacent cation planes in turn, normal to the polar phase's b axis", "r²SCAN+rVV10": 28.0, "r²SCAN": 29.7, "PBEsol": 28.9, "LDA": 27.7, "HSE06": 28.3}, {"member": "filling adjacent cation planes in turn, normal to the polar phase's c axis", "r²SCAN+rVV10": 26.8, "r²SCAN": 27.5, "PBEsol": 28.0, "HSE06": 26.2}], "agreement": {"margin": 0.3, "all methods": {"on_each_member's_sign": {"agree": 5, "disagree": 0}, "on_each_pair's_order": {"agree": 6, "disagree": 0, "too_close_to_tell": 4}}, "r²SCAN against r²SCAN+rVV10": {"on_each_member's_sign": {"agree": 5, "disagree": 0}, "on_each_pair's_order": {"agree": 8, "disagree": 0, "too_close_to_tell": 2}, "mean_difference": 1.2, "mean_absolute_difference_as_percent_of_the_mean_size": 4.5, "mean_absolute_difference_in_changes_between_members_as_percent_of_their_mean_size": 50.8}, "PBEsol against r²SCAN+rVV10": {"on_each_member's_sign": {"agree": 5, "disagree": 0}, "on_each_pair's_order": {"agree": 7, "disagree": 0, "too_close_to_tell": 3}, "mean_difference": 1.16, "mean_absolute_difference_as_percent_of_the_mean_size": 4.4, "mean_absolute_difference_in_changes_between_members_as_percent_of_their_mean_size": 18.0}, "HSE06 against r²SCAN+rVV10": {"on_each_member's_sign": {"agree": 5, "disagree": 0}, "on_each_pair's_order": {"agree": 8, "disagree": 0, "too_close_to_tell": 2}, "mean_difference": -0.06, "mean_absolute_difference_as_percent_of_the_mean_size": 1.0, "mean_absolute_difference_in_changes_between_members_as_percent_of_their_mean_size": 36.1}, "LDA against r²SCAN+rVV10": {"on_each_member's_sign": {"agree": 4, "disagree": 0}, "on_each_pair's_order": {"agree": 5, "disagree": 0, "too_close_to_tell": 1}, "mean_difference": -0.375, "mean_absolute_difference_as_percent_of_the_mean_size": 1.4, "mean_absolute_difference_in_changes_between_members_as_percent_of_their_mean_size": 14.6}}}, {"quantity": "the polar phase's e33, in C/m²", "methods_and_checks": ["DFT, for one domain at 0 K, from structures that the learned potential PET-MAD proposed. Each functional has its own relaxations. Signs are for an axis along the polarisation, as counted from the fluorite structure. This quantity wasn't checked against measurements in HfO2 or ZrO2."], "members": [{"member": "in quasi-random arrangement 1", "note": "In r²SCAN and HSE06 the polar cell lies 26 to 27% of the way from the pure phase to the tetragonal phase, so its piezoelectric constants can be far from an undistorted one's.", "r²SCAN+rVV10": -1.63, "r²SCAN": -1.6, "PBEsol": -1.58, "LDA": -1.65, "HSE06": -1.73}, {"member": "in quasi-random arrangement 2", "r²SCAN+rVV10": -1.58, "r²SCAN": -1.45, "PBEsol": -1.56, "LDA": -1.72, "HSE06": -1.48}, {"member": "in quasi-random arrangement 3", "r²SCAN+rVV10": -1.15, "r²SCAN": -0.94, "PBEsol": -1.08, "LDA": -1.41, "HSE06": -0.94}, {"member": "filling adjacent cation planes in turn, normal to the polar phase's b axis", "r²SCAN+rVV10": -2.17, "r²SCAN": -1.97, "PBEsol": -2.09, "LDA": -2.51, "HSE06": -1.93}, {"member": "filling adjacent cation planes in turn, normal to the polar phase's c axis", "r²SCAN+rVV10": -1.56, "r²SCAN": -1.48, "PBEsol": -1.22, "HSE06": -1.47}], "agreement": {"margin": 0.015, "all methods": {"on_each_member's_sign": {"agree": 5, "disagree": 0}, "on_each_pair's_order": {"agree": 8, "disagree": 2}}, "r²SCAN against r²SCAN+rVV10": {"on_each_member's_sign": {"agree": 5, "disagree": 0}, "on_each_pair's_order": {"agree": 9, "disagree": 1}, "mean_difference": 0.13, "mean_absolute_difference_as_percent_of_the_mean_size": 8.0, "mean_absolute_difference_in_changes_between_members_as_percent_of_their_mean_size": 22.7}, "PBEsol against r²SCAN+rVV10": {"on_each_member's_sign": {"agree": 5, "disagree": 0}, "on_each_pair's_order": {"agree": 10, "disagree": 0}, "mean_difference": 0.112, "mean_absolute_difference_as_percent_of_the_mean_size": 6.9, "mean_absolute_difference_in_changes_between_members_as_percent_of_their_mean_size": 31.8}, "HSE06 against r²SCAN+rVV10": {"on_each_member's_sign": {"agree": 5, "disagree": 0}, "on_each_pair's_order": {"agree": 9, "disagree": 0, "too_close_to_tell": 1}, "mean_difference": 0.108, "mean_absolute_difference_as_percent_of_the_mean_size": 9.1, "mean_absolute_difference_in_changes_between_members_as_percent_of_their_mean_size": 37.9}, "LDA against r²SCAN+rVV10": {"on_each_member's_sign": {"agree": 4, "disagree": 0}, "on_each_pair's_order": {"agree": 5, "disagree": 1}, "mean_difference": -0.19, "mean_absolute_difference_as_percent_of_the_mean_size": 11.6, "mean_absolute_difference_in_changes_between_members_as_percent_of_their_mean_size": 34.7}}}, {"quantity": "the polar phase's d33 with its plane clamped, in pm/V", "methods_and_checks": ["DFT, for one domain at 0 K, from structures that the learned potential PET-MAD proposed. Each functional has its own relaxations. Signs are for an axis along the polarisation, as counted from the fluorite structure. This quantity wasn't checked against measurements in HfO2 or ZrO2."], "members": [{"member": "in quasi-random arrangement 1", "note": "In r²SCAN and HSE06 the polar cell lies 26 to 27% of the way from the pure phase to the tetragonal phase, so its piezoelectric constants can be far from an undistorted one's. The polar phase's softest strain has a modulus of 32 GPa in r²SCAN+rVV10, 18 GPa in r²SCAN, 30 GPa in PBEsol, 38 GPa in LDA and 4 GPa in HSE06, so the constants d that involve it are uncertain.", "r²SCAN+rVV10": -4.56, "r²SCAN": -4.85, "PBEsol": -4.53, "LDA": -4.39, "HSE06": -9.09}, {"member": "in quasi-random arrangement 2", "r²SCAN+rVV10": -4.11, "r²SCAN": -3.84, "PBEsol": -4.24, "LDA": -4.47, "HSE06": -3.87}, {"member": "in quasi-random arrangement 3", "r²SCAN+rVV10": -3.23, "r²SCAN": -2.71, "PBEsol": -3.13, "LDA": -3.94, "HSE06": -2.63}, {"member": "filling adjacent cation planes in turn, normal to the polar phase's b axis", "r²SCAN+rVV10": -6.2, "r²SCAN": -5.81, "PBEsol": -6.14, "LDA": -7.07, "HSE06": -5.77}, {"member": "filling adjacent cation planes in turn, normal to the polar phase's c axis", "r²SCAN+rVV10": -4.59, "r²SCAN": -4.47, "PBEsol": -3.57, "HSE06": -4.37}], "agreement": {"margin": 0.05, "all methods": {"on_each_member's_sign": {"agree": 5, "disagree": 0}, "on_each_pair's_order": {"agree": 6, "disagree": 3, "too_close_to_tell": 1}}, "r²SCAN against r²SCAN+rVV10": {"on_each_member's_sign": {"agree": 5, "disagree": 0}, "on_each_pair's_order": {"agree": 9, "disagree": 0, "too_close_to_tell": 1}, "mean_difference": 0.202, "mean_absolute_difference_as_percent_of_the_mean_size": 7.0, "mean_absolute_difference_in_changes_between_members_as_percent_of_their_mean_size": 29.4}, "PBEsol against r²SCAN+rVV10": {"on_each_member's_sign": {"agree": 5, "disagree": 0}, "on_each_pair's_order": {"agree": 8, "disagree": 1, "too_close_to_tell": 1}, "mean_difference": 0.216, "mean_absolute_difference_as_percent_of_the_mean_size": 5.9, "mean_absolute_difference_in_changes_between_members_as_percent_of_their_mean_size": 36.9}, "HSE06 against r²SCAN+rVV10": {"on_each_member's_sign": {"agree": 5, "disagree": 0}, "on_each_pair's_order": {"agree": 8, "disagree": 1, "too_close_to_tell": 1}, "mean_difference": -0.608, "mean_absolute_difference_as_percent_of_the_mean_size": 26.5, "mean_absolute_difference_in_changes_between_members_as_percent_of_their_mean_size": 163.1}, "LDA against r²SCAN+rVV10": {"on_each_member's_sign": {"agree": 4, "disagree": 0}, "on_each_pair's_order": {"agree": 5, "disagree": 1}, "mean_difference": -0.442, "mean_absolute_difference_as_percent_of_the_mean_size": 11.7, "mean_absolute_difference_in_changes_between_members_as_percent_of_their_mean_size": 37.1}}}, {"quantity": "the tetragonal phase's mean static permittivity", "methods_and_checks": ["DFT, for one domain at 0 K, from structures that the learned potential PET-MAD proposed. Each functional has its own relaxations. Against measurements, the static permittivity of stress-free cells in r²SCAN+rVV10 had errors of −31 to +145% (8 values) in HfO2 and its alloys and −11 to +27% (6 values) in ZrO2 and its alloys."], "members": [{"member": "in quasi-random arrangement 1", "note": "In r²SCAN and HSE06 the tetragonal cell has distorted with the cell's own period, and only 73% of the Hf and Zr that could have eight bonds keep them. That can halve its permittivity. The other methods are in a less distorted form.", "r²SCAN+rVV10": 41.5, "r²SCAN": 48.2, "PBEsol": 45.1, "LDA": 34.1, "HSE06": 49.6}, {"member": "in quasi-random arrangement 2", "note": "In every method the tetragonal cell has distorted with the cell's own period, and only 60 to 77% of the Hf and Zr that could have eight bonds keep them. That can halve its permittivity.", "r²SCAN+rVV10": 37.1, "r²SCAN": 37.8, "PBEsol": 39.4, "LDA": 36.4, "HSE06": 35.6}, {"member": "in quasi-random arrangement 3", "note": "In r²SCAN and HSE06 the tetragonal cell has distorted with the cell's own period, and only 73% of the Hf and Zr that could have eight bonds keep them. That can halve its permittivity. The other methods are in a less distorted form.", "r²SCAN+rVV10": 41.5, "r²SCAN": 48.2, "PBEsol": 45.1, "LDA": 34.2, "HSE06": 49.6}, {"member": "filling adjacent cation planes in turn, normal to the polar phase's b axis", "r²SCAN+rVV10": 35.5, "r²SCAN": 40.1, "PBEsol": 37.0, "LDA": 31.6, "HSE06": 38.0}, {"member": "filling adjacent cation planes in turn, normal to the polar phase's c axis", "note": "In HSE06 the tetragonal cell has distorted with the cell's own period, and only 67% of the Hf and Zr that could have eight bonds keep them. That can halve its permittivity. The other methods are in a less distorted form.", "r²SCAN+rVV10": 39.6, "r²SCAN": 44.1, "PBEsol": 39.9, "LDA": 33.1, "HSE06": 51.4}], "agreement": {"margin": 0.4, "all methods": {"on_each_member's_sign": {"agree": 5, "disagree": 0}, "on_each_pair's_order": {"agree": 3, "disagree": 6, "too_close_to_tell": 1}}, "r²SCAN against r²SCAN+rVV10": {"on_each_member's_sign": {"agree": 5, "disagree": 0}, "on_each_pair's_order": {"agree": 8, "disagree": 1, "too_close_to_tell": 1}, "mean_difference": 4.64, "mean_absolute_difference_as_percent_of_the_mean_size": 11.9, "mean_absolute_difference_in_changes_between_members_as_percent_of_their_mean_size": 86.6}, "PBEsol against r²SCAN+rVV10": {"on_each_member's_sign": {"agree": 5, "disagree": 0}, "on_each_pair's_order": {"agree": 9, "disagree": 0, "too_close_to_tell": 1}, "mean_difference": 2.26, "mean_absolute_difference_as_percent_of_the_mean_size": 5.8, "mean_absolute_difference_in_changes_between_members_as_percent_of_their_mean_size": 53.0}, "LDA against r²SCAN+rVV10": {"on_each_member's_sign": {"agree": 5, "disagree": 0}, "on_each_pair's_order": {"agree": 6, "disagree": 3, "too_close_to_tell": 1}, "mean_difference": -5.16, "mean_absolute_difference_as_percent_of_the_mean_size": 13.2, "mean_absolute_difference_in_changes_between_members_as_percent_of_their_mean_size": 102.4}, "HSE06 against r²SCAN+rVV10": {"on_each_member's_sign": {"agree": 5, "disagree": 0}, "on_each_pair's_order": {"agree": 6, "disagree": 3, "too_close_to_tell": 1}, "mean_difference": 5.8, "mean_absolute_difference_as_percent_of_the_mean_size": 16.4, "mean_absolute_difference_in_changes_between_members_as_percent_of_their_mean_size": 196.3}}}, {"quantity": "the monoclinic phase's mean static permittivity", "methods_and_checks": ["DFT, for one domain at 0 K, from structures that the learned potential PET-MAD proposed. Each functional has its own relaxations. Against measurements, the static permittivity of stress-free cells in r²SCAN+rVV10 had errors of −31 to +145% (8 values) in HfO2 and its alloys and −11 to +27% (6 values) in ZrO2 and its alloys."], "members": [{"member": "in quasi-random arrangement 1", "r²SCAN+rVV10": 18.7, "r²SCAN": 19.1, "PBEsol": 19.5, "LDA": 18.5, "HSE06": 18.4}, {"member": "in quasi-random arrangement 2", "r²SCAN+rVV10": 19.0, "r²SCAN": 19.5, "PBEsol": 19.9, "LDA": 18.7, "HSE06": 18.8}, {"member": "in quasi-random arrangement 3", "r²SCAN+rVV10": 18.7, "r²SCAN": 19.1, "PBEsol": 19.5, "LDA": 18.4, "HSE06": 18.5}, {"member": "filling adjacent cation planes in turn, normal to the polar phase's b axis", "note": "In r²SCAN+rVV10 and r²SCAN the monoclinic cell lies 25 to 26% of the way from the pure phase to the tetragonal phase, so its permittivity can be far from an undistorted one's.", "r²SCAN+rVV10": 19.0, "r²SCAN": 19.3, "PBEsol": 19.6, "LDA": 18.6, "HSE06": 18.6}, {"member": "filling adjacent cation planes in turn, normal to the polar phase's c axis", "note": "In r²SCAN+rVV10 and r²SCAN the monoclinic cell lies 26 to 28% of the way from the pure phase to the tetragonal phase, so its permittivity can be far from an undistorted one's.", "r²SCAN+rVV10": 18.9, "r²SCAN": 19.2, "PBEsol": 19.6, "LDA": 18.5, "HSE06": 18.6}], "agreement": {"margin": 0.2, "all methods": {"on_each_member's_sign": {"agree": 5, "disagree": 0}, "on_each_pair's_order": {"agree": 1, "disagree": 0, "too_close_to_tell": 9}}, "r²SCAN against r²SCAN+rVV10": {"on_each_member's_sign": {"agree": 5, "disagree": 0}, "on_each_pair's_order": {"agree": 2, "disagree": 0, "too_close_to_tell": 8}, "mean_difference": 0.38, "mean_absolute_difference_as_percent_of_the_mean_size": 2.0, "mean_absolute_difference_in_changes_between_members_as_percent_of_their_mean_size": null}, "PBEsol against r²SCAN+rVV10": {"on_each_member's_sign": {"agree": 5, "disagree": 0}, "on_each_pair's_order": {"agree": 2, "disagree": 0, "too_close_to_tell": 8}, "mean_difference": 0.76, "mean_absolute_difference_as_percent_of_the_mean_size": 4.0, "mean_absolute_difference_in_changes_between_members_as_percent_of_their_mean_size": null}, "LDA against r²SCAN+rVV10": {"on_each_member's_sign": {"agree": 5, "disagree": 0}, "on_each_pair's_order": {"agree": 1, "disagree": 0, "too_close_to_tell": 9}, "mean_difference": -0.32, "mean_absolute_difference_as_percent_of_the_mean_size": 1.7, "mean_absolute_difference_in_changes_between_members_as_percent_of_their_mean_size": null}, "HSE06 against r²SCAN+rVV10": {"on_each_member's_sign": {"agree": 5, "disagree": 0}, "on_each_pair's_order": {"agree": 2, "disagree": 0, "too_close_to_tell": 8}, "mean_difference": -0.28, "mean_absolute_difference_as_percent_of_the_mean_size": 1.5, "mean_absolute_difference_in_changes_between_members_as_percent_of_their_mean_size": null}}}]}